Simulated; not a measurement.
{"formula": "Y4SiTe3", "space_group": "Cmmm", "property": "orbital make-up of the electronic states", "method": {"name": "r²SCAN+rVV10, with Löwdin's projections of the states", "program": "our DFT code", "known_error": "In our tests on 61 crystals, our DFT code and VASP agreed within 0.05 eV on a centre and 1 point on a share nine times in ten, but another choice of orbitals often changes a share by 10 to 60% of itself, and typically moves a centre by 0.1 eV, or by 0.3 for an early metal's d and 0.7 for a metal's p."}, "notes": ["Our DFT code projects the states on free atoms' orbitals, made orthogonal by Löwdin's method, and our own script averages over energy, so counts and shares are approximate.", "A shell's centre is the mean energy of the middle 80% of its filled states, over all its element's atoms, and its marks are the means around their 10% and 90% points. Its count includes its share of the bonds, so a formally empty shell has one too.", "Energies are from the Fermi level, and states are counted down to −17 eV. A shell may have gaps between its marks, so its centre is a mean and needn't be a level. Weight in a distant band can pull a mark far out, and the centre too.", "Densities of states are of both spins, and are converged to about 5%, except beside narrow peaks and in dips. Those at the Fermi level are averaged over about 0.1 eV, so beside a steep edge they take in its tail.", "The rest of the states lies in shells that aren't named, such as most elements' outer s, or in no orbital, as between the atoms. Most metals' empty p shells aren't projected on, so their neighbours' counts and shares take in part of that weight.", "The d shell of Y is wide enough to take in part of the neighbours' states, so its weight in the filled states and at the Fermi level can be too high.", "These states are calculated without spin–orbit coupling, which would split Te 5p."], "caution": "The crystal's structure or ground state is in some doubt; see the notes after the results.", "structure": {"cell": {"a": 8.686, "b": 12.165, "c": 4.261}, "sites": [["Y", "4g", 0.2777, 0, 0], ["Y", "4j", 0, 0.2675, 0.5], ["Si", "2c", 0.5, 0, 0.5], ["Te", "2d", 0, 0, 0.5], ["Te", "4e", 0.25, 0.25, 0]], "relaxed_in": "r²SCAN+rVV10", "starting_structure": "a calculated one from the Alexandria database"}, "values": {"filled_shells": {"Y 4d": {"electrons_per_atom": 2.1, "centre_eV": -3.13, "lower_mark_eV": null, "upper_mark_eV": -0.4}, "Si 3p": {"electrons_per_atom": 3.3, "centre_eV": -2.07, "lower_mark_eV": -3.4, "upper_mark_eV": -1.5}, "Te 5s": {"electrons_per_atom": 1.6, "centre_eV": -12.56, "lower_mark_eV": -13.0, "upper_mark_eV": -11.9}, "Te 5p": {"electrons_per_atom": 4.6, "centre_eV": -4.22, "lower_mark_eV": -5.4, "upper_mark_eV": -2.9}}, "states_at_the_fermi_level_per_eV_per_atom": 0.39, "mean_states_per_eV_per_atom_in_ranges_from_the_fermi_level": {"−1.5 to 0 eV": 0.2, "−0.3 to 0 eV": 0.37, "0 to 0.3 eV": 0.37, "0 to 1.5 eV": 0.56}, "shares_at_the_fermi_level_percent": {"Y 4d": 83, "Te 5p": 7, "Si 3p": 3, "the rest": 6}, "states_at_the_fermi_level_per_eV_per_atom_of_its_element": {"Y 4d": 0.65, "Si 3p": 0.09, "Te 5s": 0.004, "Te 5p": 0.077}}, "ground_state": {"method": "r²SCAN+rVV10", "program": "our DFT code", "energy_above_hull_meV_per_atom": 9, "magnetic_order": "none"}, "notes_on_the_results": {"notes": ["Part of Y 4d lies far down, among the s bands, which pull its lower mark down to −8.3 eV, so that isn't given as a value.", "Within 1.5 eV of the Fermi level the density of states, per eV and atom and averaged over about 0.1 eV, is highest (0.96) at the upper end of that range. Within 1.5 eV of the Fermi level it is lowest (0.062) at −1.10 eV.", "The remaining notes are on the crystal's structure and ground state.", "Another structure of this formula, one built by analogy with a form of Sc₄SiTe₃, in space group P2/c, lies 7 meV per atom below the crystal."]}, "run_times": {"this_property": ["Our DFT code, r²SCAN+rVV10 single point with density of states (8 atoms, 200 k-points, 1,600-point k-mesh for the density of states): 24 s on 16 vCPUs (AMD EPYC)."]}}